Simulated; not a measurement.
{"formula": "Cs2Al2Si3O10", "space_group": "Fdd2", "property": "spin–orbit splittings at the band edges", "method": {"name": "r²SCAN with spin–orbit coupling", "program": "dft", "known_error": "In our tests on 11 semiconductors with no atom heavier than tellurium, r²SCAN's split-off energies were typically 5% under the measured ones (in Carrier and Wei, arXiv:cond-mat/0403409), while its gaps are usually too narrow, and its spin splittings have had only one test against measurement (Sakano et al., arXiv:1205.3005)."}, "notes": ["The bands, and so the gap, were made self-consistent with spin–orbit coupling, with no atom moved.", "The remaining notes are on the crystal's structure and ground state.", "The gap in r²SCAN is typically 20 to 30% too narrow, by our tests."], "structure": {"cell": {"a": 17.916, "b": 19.001, "c": 6.565}, "sites": [["Cs", "16b", 0.0447, 0.1932, 0], ["Al", "16b", 0.0442, 0.0892, 0.494], ["Si", "8a", 0, 0, 0.8777], ["Si", "16b", 0.0965, 0.4608, 0.7532], ["O", "16b", 0.0455, 0.0564, 0.7432], ["O", "16b", 0.0471, 0.4132, 0.9041], ["O", "16b", 0.0595, 0.4579, 0.5229], ["O", "16b", 0.0702, 0.1781, 0.4876], ["O", "16b", 0.1027, 0.0414, 0.3305]], "relaxed_in": "r²SCAN", "starting_structure": "a calculated one from the Materials Project"}, "values": {"r²SCAN_gap_without_the_coupling_eV": 5.56, "r²SCAN_gap_with_the_coupling_eV": 5.56, "valence_top_at": "Γ", "conduction_bottom_at": "Γ", "valence_spin_splitting_meV": 0, "valence_spin_splitting_coefficient_α_eV_Å": "under 0.05", "conduction_spin_splitting_meV": 0, "conduction_spin_splitting_coefficient_α_eV_Å": "under 0.05"}, "ground_state": {"method": "r²SCAN", "program": "dft", "energy_above_hull_meV_per_atom": 13, "magnetic_order": "none"}, "notes_on_the_results": {"notes": ["Without the coupling, neither edge is a threefold level that lies clear of the other bands, so no split-off energy is given.", "Spins at the valence edge: the band's two branches lie within 1 meV of each other. Near Γ they have no splitting that is linear in k, or one with a coefficient under 0.05 eV Å.", "Spins at the conduction edge: the band's two branches lie within 1 meV of each other. Near Γ they have no splitting that is linear in k, or one with a coefficient under 0.05 eV Å. The fit gives about 0.005, which is too small to be resolved here."]}, "run_times": {"this_property": ["r²SCAN+SOC single point with band energies (34 atoms, 24 k-points, with a search for the band edges over many further k-points): 2.1 min on 16 vCPUs (AMD EPYC)."]}}